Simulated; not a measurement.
{"formula": "Sr2SiO4", "space_group": "Pnma", "property": "Seebeck coefficient against doping and temperature", "of": {"carriers": "electrons"}, "method": {"name": "Boltzmann equation at a constant relaxation time, on HSE06's bands with spin–orbit coupling, as our own script fitted them to its levels and r²SCAN's", "program": "The DFT code and BoltzTraP2 26.3.1", "known_error": "In our only tests with gaps over 1 eV in r²SCAN, on three oxides and TiCoSb, whose gaps reach 2.2 eV, it fell short of all 14 measured coefficients, typically by a third. Our checks add no k-points between the lines that a note describes, so a value can occasionally be off by several times what they show, above all where many bands cross near an edge, as in a supercell."}, "notes": ["Each mass is that of one parabolic band with as many electrons and the same conductivity or Seebeck coefficient.", "The values without an axis are for grains of all orientations side by side.", "While one sign of carrier conducts, the coefficient depends on how the relaxation time changes with energy, and not on its length. The second set of values has scattering in proportion to the density of states, which in doped crystals missed measurements by more, nearly always falling short, and sometimes had the wrong sign.", "The highest power factor is sought among the dopings of 10¹⁷ to 10²¹ per cm³ that give the coefficient the carriers' own sign, and leave the Fermi level within 0.5 eV of the gap.", "Doping only moves the Fermi level in the static crystal's bands, which is crude at 10²¹ per cm³. Phonon drag and polarons are left out, and whether the crystal can be so doped or so heated isn't calculated.", "The remaining notes are on the crystal's structure and ground state.", "A real form can lie above another if it is made at high pressure or temperature. DFT can also misrank two forms, as r²SCAN puts rutile above anatase, and hcp Co above bcc.", "The gap in r²SCAN is typically 20 to 30% too narrow, by our tests."], "caution": "The crystal's structure or ground state is in some doubt; see the notes after the results.", "values": {"net_doping_per_cm3": [1e+18, 1e+19, 1e+20, 1e+21], "seebeck_coefficient_microvolt_per_K": {"300 K": [-385, -196, -60, null], "600 K": [-476, -281, -112, null], "900 K": [-529, -333, -152, null]}, "seebeck_coefficient_with_scattering_by_density_of_states_microvolt_per_K": {"300 K": [-341, -156, -38, null], "600 K": [-428, -235, -76, null], "900 K": [-479, -284, -109, null]}, "seebeck_coefficient_by_axis_microvolt_per_K": {"a": {"300 K": [-385, -196, -60, null], "600 K": [-475, -280, -111, null], "900 K": [-528, -332, -150, null]}, "b": {"300 K": [null, -196, -61, null], "600 K": [-476, -281, -112, null], "900 K": [-530, -333, -152, null]}, "c": {"300 K": [-385, null, -60, null], "600 K": [-476, -281, -112, null], "900 K": [-530, -333, -152, null]}}, "conductivity_over_relaxation_time_1e18_per_ohm_m_s": {"300 K": [0.065, 0.64, 6.1, null], "600 K": [0.063, 0.62, 6.0, null], "900 K": [0.061, 0.6, 5.8, null]}, "conductivity_over_relaxation_time_by_axis_1e18_per_ohm_m_s": {"a": {"300 K": [0.055, 0.54, 5.1, null], "600 K": [0.053, 0.53, 5.0, null], "900 K": [0.051, 0.51, 4.9, null]}, "b": {"300 K": [null, 0.7, 6.7, null], "600 K": [0.068, 0.68, 6.6, null], "900 K": [0.067, 0.66, 6.4, null]}, "c": {"300 K": [0.068, null, 6.5, null], "600 K": [0.066, 0.66, 6.4, null], "900 K": [0.065, 0.64, 6.2, null]}}, "fermi_level_above_the_conduction_band_bottom_eV": {"300 K": [-0.05, 0.02, 0.17, null], "600 K": [-0.16, -0.03, 0.16, null], "900 K": [-0.28, -0.1, 0.14, null]}, "conductivity_mass_in_electron_masses": {"300 K": [0.44, 0.44, 0.46, null], "600 K": [0.45, 0.45, 0.47, null], "900 K": [0.46, 0.47, 0.48, null]}, "seebeck_mass_in_electron_masses": {"300 K": [0.43, 0.43, 0.44, null], "600 K": [0.44, 0.44, 0.44, null], "900 K": [0.44, 0.44, 0.45, null]}, "highest_power_factor_over_relaxation_time_1e10_W_per_m_K2_s": {"300 K": null, "600 K": 7.6, "900 K": 14}, "doping_at_that_power_factor_per_cm3": {"300 K": null, "600 K": 7e+19, "900 K": 1e+20}, "seebeck_coefficient_at_that_power_factor_microvolt_per_K": {"300 K": null, "600 K": -136, "900 K": -136}, "gap_of_these_bands_eV": 6.24}, "structure": {"cell": {"a": 7.075, "b": 5.603, "c": 9.818}, "sites": [["Sr", "4c", 0.0036, 0.25, 0.1964], ["Sr", "4c", 0.3449, 0.25, 0.925], ["Si", "4c", 0.2788, 0.25, 0.5796], ["O", "4c", 0.0072, 0.25, 0.9262], ["O", "4c", 0.1838, 0.25, 0.4263], ["O", "8d", 0.1986, 0.0121, 0.6553]], "relaxed_in": "r²SCAN", "starting_structure": "a calculated one from the Materials Project"}, "ground_state": {"method": "r²SCAN", "program": "dft", "energy_above_hull_meV_per_atom": 6, "magnetic_order": "none"}, "notes_on_the_results": {"notes": ["The bands are r²SCAN's, corrected by a fit to HSE06's own levels at 36 k-points. Near the edges the fit misses a point that is left out of it by about 1 meV, on average.", "The bands have a gap of 6.24 eV, against a gap of 5.33 eV in r²SCAN with spin–orbit coupling.", "Within 0.3 eV of their bottom, the conduction bands have minima at Γ (one valley).", "The sums count the calculated bands' states within 1.2 eV of the band edges, with BoltzTraP2's limit on the Fermi function's argument (fd._FD_XMAX) set to 60. For the second set, our script finds the mean squared velocity at each energy in bins of 0.005 meV, on up to eight randomly shifted k-meshes.", "BoltzTraP2 interpolated the bands from 289 k-points that symmetry leaves distinct, and misses further points near the edges by about 1 meV. The crystal's lattice planes lie up to 9.8 Å apart, so each k-point near a band edge was put on a line of 12 across the zone, at right angles to those planes. As a check, the sums were repeated with lines of half as many, and with a Fourier series that is smoother from one line to the next, each time with other random shifts. That changes the given tables of Seebeck coefficients and conductivities by 5% or less, with a coefficient's size taken as at least 86 μV/K and at most 500. Any that it changes by over 5%, or doesn't give, is null, as is an axis's coefficient wherever its conductivity is. So is any mass or power factor that rests on one, or itself changes by over 10%, or whose best doping isn't settled.", "A Seebeck coefficient is also null where the Fermi level would lie over 0.5 eV beyond the gap, which wasn't calculated.", "The remaining notes are on the crystal's structure and ground state.", "The crystal lies 6 meV per atom above another structure of this formula, one from the Materials Project in space group P2_1/c."]}, "run_times": {"this_property": ["r²SCAN+SOC single point with band energies, 7 runs (28 atoms, 24 k-points): from 20 s (bands at 6 k-points) to 5.5 min (bands at 66 k-points) on 16 vCPUs, summing to 13 min.", "Gaussian-process model of a hybrid's correction to the bands, 3 runs: 1 to 2 s each on 4 vCPUs, summing to 4 s.", "HSE06+SOC single point with band energies, 4 runs (28 atoms, 12 k-points, light settings): from 84 s (bands at 6 k-points) to 2.9 min (bands at 9 k-points) on 32 vCPUs, summing to 7.7 min.", "BoltzTraP2, band interpolation and Boltzmann transport, 3 runs (28 atoms, 19 bands): from 28 s (186 irreducible k-points) to 33 s (289 irreducible k-points) on 4 vCPUs (AMD EPYC), summing to 93 s.", "BoltzTraP2, band interpolation and search for valleys (28 atoms, 19 bands, 97 irreducible k-points): 3 s on 4 vCPUs (AMD EPYC).", "Together these used 7.7 vCPU-hours."]}}